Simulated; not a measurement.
{"property": "core-level binding energies and their shifts (XPS)", "surface": "bare Ir(111)", "species": "SiMe2Cl2 (dichlorodimethylsilane), adsorbed whole. 1 of its Cl is bonded to 1 Ir of the surface.", "structure_from": "r²SCAN+rVV10 in our DFT code relaxed it, after a search with a learned potential. It's the lowest structure found in which the adsorbate stays whole, but the search also met a lower product of a reaction. In that functional it lies at -0.71 eV from the clean slab and the free adsorbate.", "series": ["Core levels after adsorption of the methylchlorosilanes on bare Ir(111), changing the number of Cl", "Core levels after adsorption of SiMe2Cl2 on the close-packed faces of bare metals, changing the metal"], "slab": "The slab was cut from the bulk crystal, with 4 atomic layers. The lowest 2 are held at the bulk's places. Here its cell has 64 Ir, Si, 2 C, 6 H and 2 Cl in all, on 1.02 nm², which makes 0.98 of the added species per nm².", "definition": "A binding energy is the energy that takes one electron out of that atom's core shell, with the other electrons relaxed and the nuclei held, as in the main line of an X-ray photoelectron spectrum (XPS). It counts from the Fermi level. For a shift from a gas, the clean face's work function is added. A shift is this line less the other, so that a positive one is a higher binding energy. Its initial-state part is the change in the depth of the shell's Kohn–Sham level without a hole, and its final-state part is the rest, which is negative where the hole is better screened. Satellites, multiplets and vibrations are left out.", "method": "Plane-wave PAW DFT in VASP 6.6.1, in r²SCAN, RPBE and PBEsol, all on that one structure, with a cutoff of 450 eV, real-space projectors, Gaussian smearing of 0.15 eV, a shifted 3×3 mesh, and the Coulomb kernel cut off across the vacuum. The PAW files are Ir, Si_GW, C, H and Cl_GW. Each energy is the difference of two self-consistent total energies, with and without the hole (ΔSCF). The hole is spherical and has no spin, and the rest of the core is frozen. The runs have no spin. The electron goes to the Fermi level. Our own classical correction, for a charge and its mirror image with the calculated dipole, takes out the repulsion of the hole's periodic images. Charges are Bader's, from critic2, and count the hole's own. They're only a rough guide to a shift, since a hole makes its atom's basin swell, and the border between two atoms of one element moves easily. So a species' gain of Bader electrons overstates what the hole draws from the slab, most of all where its atom is bonded to the surface. A bond here is a distance within about 0.4 Å of the sum of two covalent radii.", "scale": "The calculation gives only differences, so each functional is made to match one measured line of each element, which no shift depends on: Si 2p3/2 at 107.1 eV in SiH4 gas (our estimate from the 107.3 eV that Ozaki et al., 2016 give for Si 2p, which we take for the doublet's centre); Cl 2p3/2 at 207.39 eV in HCl gas (as given by Beach, 1985); C 1s at 290.84 eV in CH4 gas (as given by Wang and Chong, 2025); Ir 4f7/2 at 60.8 eV from the Fermi level in iridium (as given by the X-Ray Data Booklet).", "known_errors": "Our lab check was on faces of metals, clean and with atoms or small molecules. r²SCAN missed 19 measured shifts of the substrate's own top atoms by 0.07 eV on average, or 20% of their mean size (RPBE by 0.06 eV and PBEsol by 0.06 eV), and by 0.1 at most, and had the right sign in 15 of the 15 of 0.2 eV or more. It missed 34 binding energies by 0.20 eV on average, or 0.05% (RPBE by 0.26 eV and PBEsol by 0.27 eV), and by 0.7 at most. In a change of those from one species or surface to another it missed by 0.29 eV, or 23% of the changes' mean size. That met our own marks. It had no case like this one, with such a species on this sort of substrate, so these values' errors may be larger. On the molecules by which we chose the PAW files, r²SCAN's shifts differed on average from those of all-electron PySCF, whose whole core relaxes, by 0.18 eV for Si (7%; 6 molecules; 0.11 eV in the final-state part alone), 0.09 eV for Cl (3%; 7 molecules; 0.03 eV in the final-state part alone) and 0.05 eV for C (1%; 10 molecules; 0.03 eV in the final-state part alone). No all-electron calculation has tested the frozen core of Ir. In tests on Al, Cu or Ru, a line moved by 0.02 eV on average and 0.07 at most with the holes twice as far apart, at the same coverage (6 holes, in PBEsol); by 0.01 eV on average and 0.02 at most with a finer k-mesh (6 holes, in PBEsol); by 0.04 eV on average and 0.14 at most with a cutoff of 600 eV and exact projectors (6 holes, in r²SCAN). At the top of a tall species the holes' distance moved one by 0.11 eV. No thicker slab of a metal was tested. No shift of a surface species from a free molecule was checked against measurements, and such a one also has the error of the face's vacuum level. The lines are for this coverage, and include the field of the species in the other cells. In three PBEsol tests outside metals, a quarter of the coverage moved a line by 0.14 to 0.37 eV, or 14 to 27% of the species' change to the vacuum level. A line also depends on its structure: bonds 0.02 Å shorter moved one molecule's Hf 4f by 0.22 eV.", "substrate": {"about": "Its own lines are of a hole in a supercell of 64 atoms of the bulk crystal, at the slab's calculated lattice. The scales' crystals have lattices of their own, so even a pure metal's line can differ a little from the one that sets its scale.", "binding_energy_eV": {"Ir 4f7/2": {"r²SCAN": 60.81, "RPBE": 60.81, "PBEsol": 60.81}}, "clean_face's_work_function_eV": {"r²SCAN": 5.56, "RPBE": 5.35, "PBEsol": 5.64}, "work_function_with_the_species_in_r²SCAN_eV": 4.99}, "lines": [{"line": "Si 2p3/2", "atom": "Si1", "which_is": "Si in SiMe2Cl2, bonded to 2 C and 2 Cl", "atoms_like_it_with_itself": 1, "bond_lengths_ang": {"C": [1.84, 1.84], "Cl": [2.05, 2.12]}, "height_over_the_clean_face's_outermost_heavy_atom_ang": 3.9, "binding_energy_eV": {"r²SCAN": 101.71, "RPBE": 101.62, "PBEsol": 101.52}, "shifts": [{"from": "free SiMe2Cl2's Si bonded to 2 C and 2 Cl", "eV": {"r²SCAN": -0.79, "RPBE": -0.93, "PBEsol": -0.82}, "initial-state_part_in_r²SCAN_eV": 1.03, "final-state_part_in_r²SCAN_eV": -1.82}], "in_r²SCAN": {"bader_charge_without_and_with_the_hole_e": [2.8, 1.89], "species'_gain_of_bader_electrons_with_the_hole": 0.45, "correction_for_the_hole's_images_already_included_eV": -0.14}}, {"line": "Cl 2p3/2", "atom": "Cl2", "which_is": "Cl in SiMe2Cl2, bonded to Si, and to Ir of the surface", "atoms_like_it_with_itself": 1, "bond_lengths_ang": {"Si": [2.12], "surface Ir": [2.62]}, "height_over_the_clean_face's_outermost_heavy_atom_ang": 2.6, "binding_energy_eV": {"r²SCAN": 199.32, "RPBE": 199.33, "PBEsol": 199.26}, "shifts": [{"from": "free SiMe2Cl2's Cl bonded to Si", "eV": {"r²SCAN": -0.94, "RPBE": -1.06, "PBEsol": -0.91}, "initial-state_part_in_r²SCAN_eV": 1.68, "final-state_part_in_r²SCAN_eV": -2.62}], "in_r²SCAN": {"bader_charge_without_and_with_the_hole_e": [-0.69, -0.08], "species'_gain_of_bader_electrons_with_the_hole": 0.35, "correction_for_the_hole's_images_already_included_eV": -0.08}}, {"line": "C 1s", "atom": "C3", "which_is": "C in SiMe2Cl2, bonded to 3 H and Si", "atoms_like_it_with_itself": 2, "bond_lengths_ang": {"H": [1.09, 1.09, 1.1], "Si": [1.84]}, "height_over_the_clean_face's_outermost_heavy_atom_ang": 3.6, "binding_energy_eV": {"r²SCAN": 283.92, "RPBE": 283.99, "PBEsol": 283.88}, "shifts": [{"from": "free SiMe2Cl2's C bonded to 3 H and Si", "eV": {"r²SCAN": -1.04, "RPBE": -1.14, "PBEsol": -1.05}, "initial-state_part_in_r²SCAN_eV": 0.8, "final-state_part_in_r²SCAN_eV": -1.84}], "in_r²SCAN": {"bader_charge_without_and_with_the_hole_e": [-0.8, -1.46], "species'_gain_of_bader_electrons_with_the_hole": 0.29, "correction_for_the_hole's_images_already_included_eV": -0.18}}, {"line": "Cl 2p3/2", "atom": "Cl4", "which_is": "Cl in SiMe2Cl2, bonded to Si", "atoms_like_it_with_itself": 1, "bond_lengths_ang": {"Si": [2.05]}, "height_over_the_clean_face's_outermost_heavy_atom_ang": 5.8, "doubt": "With a hole in every cell the work function is under 2 eV, so the species probably draws too many electrons. In one such test, putting the holes twice as far apart cut those by 30%, and the line by 0.11 eV. The hole draws much of an electron from the slab, although it lies over 4 Å above the surface. That state may be weak in a spectrum, whose main line would then lie higher.", "binding_energy_eV": {"r²SCAN": 199.86, "RPBE": 199.87, "PBEsol": 199.73}, "shifts": [{"from": "free SiMe2Cl2's Cl bonded to Si", "eV": {"r²SCAN": -0.39, "RPBE": -0.51, "PBEsol": -0.44}, "initial-state_part_in_r²SCAN_eV": 0.98, "final-state_part_in_r²SCAN_eV": -1.37}], "in_r²SCAN": {"bader_charge_without_and_with_the_hole_e": [-0.76, -0.06], "species'_gain_of_bader_electrons_with_the_hole": 0.41, "correction_for_the_hole's_images_already_included_eV": -0.42}}, {"line": "Ir 4f7/2", "atom": "Ir5", "which_is": "surface Ir bonded to 9 Ir, and to Cl of the species", "atoms_like_it_with_itself": 1, "bond_lengths_ang": {"Ir": "2.70 to 2.73", "species Cl": [2.62]}, "height_over_the_clean_face's_outermost_heavy_atom_ang": 0.1, "binding_energy_eV": {"r²SCAN": 60.49, "RPBE": 60.48, "PBEsol": 60.5}, "shifts": [{"from": "the substrate's own line", "eV": {"r²SCAN": -0.32, "RPBE": -0.33, "PBEsol": -0.3}, "initial-state_part_in_r²SCAN_eV": -0.32, "final-state_part_in_r²SCAN_eV": 0.0}], "in_r²SCAN": {"bader_charge_without_and_with_the_hole_e": [0.02, -0.13], "correction_for_the_hole's_images_already_included_eV": 0.0}}], "agreement_of_the_functionals": {"shifts_whose_sign_they_agree_on": 5, "shifts_whose_sign_they_disagree_on": 0, "their_mean_span": "0.10 eV, or 15% of the shifts' mean size"}, "clean_face's_top_atoms'_binding_energies_in_r²SCAN_eV": ["Ir bonded to 9 Ir, 0.0 Å deep: 60.34", "Ir bonded to 12 Ir, 2.2 Å deep: 60.96"], "structure": {"about": "In Å, with z along the outward normal. The atoms with lines are numbered, and the rest of the species and the slab's nearest atoms follow.", "cell_ang": [[10.844, 0.0, 0.0], [-5.422, 9.391, 0.0], [0.0, 0.0, 23.0]], "atoms": ["Si1 0.00 0.00 0.00", "Cl2 -1.49 -0.86 -1.24", "C3 1.58 -0.90 -0.28", "Cl4 -0.71 -0.40 1.88", "Ir5 -1.22 -0.71 -3.83", "C 0.02 1.82 -0.28", "H 0.67 2.30 0.46", "H 0.42 2.05 -1.28", "H -0.98 2.25 -0.20", "H 1.98 -0.68 -1.27", "H 1.45 -1.98 -0.19", "H 2.32 -0.57 0.46", "Ir 0.13 1.65 -3.90", "Ir 1.50 -0.72 -3.90", "Ir 0.12 0.06 -6.05", "Ir -1.23 -2.27 -6.05", "Ir -2.58 0.06 -6.05", "Ir -2.59 -3.08 -3.90", "Ir -3.96 -0.72 -3.90", "Ir -2.59 1.65 -3.90", "Ir 0.14 -3.08 -3.90", "Ir -3.94 -5.41 -3.89", "Ir -6.65 -0.71 -3.90", "Ir 2.84 1.64 -3.89"]}, "run_times": ["the ground state of a slab in VASP, in PBEsol and then RPBE and then r²SCAN (75 atoms): 2,027 s on 16 vCPUs (AMD EPYC).", "a core hole of a slab in VASP, in PBEsol and then RPBE and then r²SCAN, 5 runs (75 atoms): 2,342 to 3,785 s each on 16 vCPUs (AMD EPYC, Intel Xeon)."]}